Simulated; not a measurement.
{"formula": "Nb5Cu4Si4", "space_group": "I4/m", "property": "phonon-limited electrical resistivity", "method": {"name": "Harmonic phonons and their coupling to the electrons by linear response in r²SCAN, without spin–orbit coupling, and then the Boltzmann equation, whose result our own script scales to the converged plasma energy", "program": "dft", "known_error": "In our tests it gave 0.35 to 1.6 times the measured resistivities of 37 compounds, and typically 0.85 times."}, "notes": ["The mesh of phonons stands for a supercell 18 Å wide. The electrons' smearing of 0.4 eV, with which the phonons were calculated, can hide a weak charge-density wave. For the sums over the Fermi surface, the phonons and their coupling were interpolated onto a much denser mesh.", "The resistivity that is given without an axis is the inverse of the conductivity's mean over directions, the mean free path is a mean too, and the plasma energy a root mean square.", "In our tests on 20 superconductors, λ in r²SCAN was typically 1.5 times the value inferred from experiment."], "caution": "Some of these results are doubtful; see the notes after them.", "values": {"resistivity_300K_microohm_cm": 36, "resistivity_by_axis_300K_microohm_cm": {"a": 41, "c": 28}, "resistivity_rise_300K_percent_per_K": 0.39, "resistivity_77K_microohm_cm": 4.0, "resistivity_of_8nm_wire_along_best_of_three_axes_300K_microohm_cm": 59, "current_weighted_mean_free_path_300K_nm": 8.3, "drude_lifetime_300K_fs": 22, "electronic_thermal_conductivity_by_wiedemann_franz_300K_W_per_m_K": 21, "plasma_energy_eV": 2.5, "plasma_energy_by_axis_eV": {"a": 2.4, "c": 2.8}, "root_mean_square_fermi_speed_1e6_m_per_s": 0.36, "states_of_both_spins_at_fermi_level_per_eV_per_atom": 0.27, "electron_phonon_coupling_lambda": 0.2, "transport_electron_phonon_coupling": 0.2, "phonon_energy_below_which_half_of_the_transport_coupling_lies_meV": 22, "phonon_energy_below_which_half_of_the_resistivity_at_77K_lies_meV": 20}, "structure": {"cell": {"a": 10.178, "c": 3.592}, "sites": [["Nb", "2a", 0, 0, 0], ["Nb", "8h", 0.3042, 0.3703, 0], ["Cu", "8h", 0.1035, 0.581, 0], ["Si", "8h", 0.0586, 0.2536, 0]], "relaxed_in": "r²SCAN", "starting_structure": "a measured one from the Crystallography Open Database"}, "ground_state": {"method": "r²SCAN", "program": "dft", "energy_above_hull_meV_per_atom": 0, "magnetic_order": "none"}, "notes_on_the_results": {"notes": ["In μΩ cm, the resistivity is 1207 times the transport coupling, λ_tr, over the square of the plasma energy in eV, times 0.91 for how fully 300 K excites the phonons, and times 1.01 for the rest: the current favours the states that scatter least, and the bands change within kT of the Fermi level. The rise with temperature and the value at 77 K are by Ziman's formula, which at 77 K lay 10 to 80% above the full Boltzmann equation in our tests.", "The wire is a square one along c, the best of three directions at right angles, whose walls scatter every electron diffusely. Wires in other directions may differ: in our two tests on cubic metals, they gave up to 7% more in NiAl, and about twice as much in ReO₃.", "The mean free path isn't scaled to the converged plasma energy, and its convergence with the mesh for the Fermi surface wasn't checked. With an eighth of the points on the mesh for the Fermi surface, the resistivity comes out 1% lower, and the wire's differs by 1%. The full mesh's density of states is within 3% of the converged one. The phonons' own mesh wasn't refined."]}, "run_times": {"this_property": ["r²SCAN single point (13 atoms, 81 k-points): 6 s on 4 vCPUs (AMD EPYC).", "r²SCAN single point (13 atoms, 648 k-points): 9 s on 16 vCPUs (Intel Xeon).", "r²SCAN relaxation (13 atoms, 324 k-points, 2 steps): 12 s on 16 vCPUs (Intel Xeon).", "r²SCAN DFPT electron–phonon coupling with its ground state, Boltzmann resistivity and Eliashberg equations (13 atoms, 192 k-points, 24-point q-mesh, 3,000-point fine k- and q-mesh): 18 min on 60 vCPUs (AMD EPYC).", "Together these used 18 vCPU-hours."]}}